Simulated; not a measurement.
{"formula": "Mn3Fe4V6O24", "space_group": "P-1", "property": "dielectric response", "method": {"name": "r²SCAN+U (U = 1.7 eV on Mn, 2.5 eV on Fe and 1 eV on V) finite displacements for the vibrations and the Born charges, by forces and Berry phases, and HSE06 perturbation theory for the electronic permittivity, at 0 K, in its magnetic order", "program": "dft", "known_error": "In our tests of this method on magnetic insulators in which HSE06 gave a value, most of them with a U, the electronic permittivity was typically 5% from the measured one (12 crystals, whose mean errors reached 10%), and the static one typically 7% (15, many measured at room temperature, whose mean errors reached 21%)."}, "notes": ["Perturbation theory here doesn't take r²SCAN with spin, so the electronic permittivity is HSE06's, on the same structure.", "The indices and the reflectance, at normal incidence, hold well below the gap and above the vibrations, and the polarisability is by Clausius and Mossotti's relation. A single permittivity is a mean over directions, and the single index and the reflectance follow from the mean electronic permittivity. The principal indices are listed lowest first, and the birefringence is their spread.", "Tensors have x along a and y in the plane of a and b, and a Born tensor is that of the atom at its site's listed position, with a row for each direction of the field. An element's sites are numbered in the structure's order.", "The listed frequencies are harmonic, at Γ and transverse, with each degenerate set given once. Stability away from Γ wasn't calculated.", "The remaining notes are on the crystal's structure and ground state.", "In our tests on oxides, the gap in r²SCAN with a U missed measured ones by 0.5 eV on average, and was about as often too wide as too narrow.", "r²SCAN+U can choose the wrong magnetic order, or give one to a crystal that really has none."], "caution": "Some of these results are doubtful; see the notes after them.", "structure": {"cell": {"a": 6.695, "b": 8.166, "c": 9.799, "alpha": 105.54, "beta": 106.14, "gamma": 102.47}, "sites": [["Mn", "1a", 0, 0, 0], ["Mn", "2i", 0.2856, 0.8049, 0.2942], ["Fe", "2i", 0.0461, 0.7102, 0.519], ["Fe", "2i", 0.3793, 0.455, 0.1083], ["V", "2i", 0.1026, 0.592, 0.8332], ["V", "2i", 0.2206, 0.1558, 0.7708], ["V", "2i", 0.3966, 0.2337, 0.3694], ["O", "2i", 0.0119, 0.2116, 0.6606], ["O", "2i", 0.0699, 0.5509, 0.6428], ["O", "2i", 0.1303, 0.5319, 0.1523], ["O", "2i", 0.13, 0.8023, 0.9161], ["O", "2i", 0.1824, 0.9395, 0.6906], ["O", "2i", 0.2168, 0.2038, 0.9558], ["O", "2i", 0.2366, 0.2873, 0.4684], ["O", "2i", 0.2559, 0.0246, 0.2342], ["O", "2i", 0.3317, 0.5356, 0.9226], ["O", "2i", 0.3561, 0.7624, 0.5043], ["O", "2i", 0.441, 0.3761, 0.2754], ["O", "2i", 0.4687, 0.2703, 0.7716]], "relaxed_in": "r²SCAN+U (U = 1.7 eV on Mn, 2.5 eV on Fe and 1 eV on V)", "starting_structure": "a calculated one from the Materials Project"}, "values": {"static_permittivity": 13.8, "electronic_permittivity": 4.55, "ionic_permittivity": 9.21, "refractive_index": 2.13, "principal_refractive_indices": [2.101, 2.136, 2.159], "birefringence": 0.058, "reflectance_below_the_gap": 0.131, "electronic_polarisability_Å3_per_formula_unit": 60.9, "static_permittivity_tensor": [[14.4, 0.4, 1.5], [0.4, 11.7, 0.5], [1.5, 0.5, 15.2]], "electronic_permittivity_tensor": [[4.65, 0.01, -0.05], [0.01, 4.55, -0.05], [-0.05, -0.05, 4.44]], "born_charges_e": [{"site": "Mn1", "mean": 2.7, "tensor": [[2.38, 0.07, -0.06], [-0.31, 2.89, 0.29], [-0.58, -0.49, 2.83]]}, {"site": "Mn2", "mean": 2.53, "tensor": [[2.8, -0.15, -0.01], [-0.13, 2.65, 0.02], [-0.1, -0.12, 2.12]]}, {"site": "Fe1", "mean": 4.69, "tensor": [[5.04, -0.18, -0.23], [0.03, 4.45, 0.46], [-0.22, -0.02, 4.59]]}, {"site": "Fe2", "mean": 4.47, "tensor": [[4.37, 0.29, 0.05], [0.23, 4.26, -1.09], [0.16, 0.17, 4.78]]}, {"site": "V1", "mean": 4.28, "tensor": [[4.72, -0.37, -0.07], [-0.41, 3.76, -0.43], [0.04, -0.15, 4.36]]}, {"site": "V2", "mean": 4.37, "tensor": [[4.12, 0.23, 0.07], [0.25, 4.52, 0.28], [0.43, 0.18, 4.48]]}, {"site": "V3", "mean": 4.3, "tensor": [[4.7, -0.06, 0.11], [0.12, 4.27, -0.23], [-0.07, -0.68, 3.95]]}, {"site": "O1", "mean": -2.27, "tensor": [[-2.4, 0.86, -0.9], [0.74, -1.86, 0.95], [-1.19, 1.25, -2.55]]}, {"site": "O2", "mean": -2.43, "tensor": [[-1.04, 0.25, 0.74], [-0.07, -2.09, 0.57], [0.58, 0.38, -4.17]]}, {"site": "O3", "mean": -2.12, "tensor": [[-3.5, -1.1, 0.34], [-0.87, -1.82, -0.07], [0.28, -0.11, -1.04]]}, {"site": "O4", "mean": -1.58, "tensor": [[-1.03, 0.75, 0.41], [0.82, -2.43, -0.87], [0.53, -0.97, -1.26]]}, {"site": "O5", "mean": -2.02, "tensor": [[-0.87, 0.25, 0.18], [0.41, -3.54, -1.83], [0.19, -1.53, -1.64]]}, {"site": "O6", "mean": -2.15, "tensor": [[-1.14, -0.28, 0.64], [-0.29, -1.44, -0.09], [0.87, -0.26, -3.88]]}, {"site": "O7", "mean": -2.16, "tensor": [[-4.27, 0.14, 1.35], [-0.11, -0.81, -0.07], [1.4, -0.04, -1.39]]}, {"site": "O8", "mean": -1.77, "tensor": [[-0.99, -0.09, -0.29], [-0.08, -2.52, -1.03], [-0.3, -0.7, -1.81]]}, {"site": "O9", "mean": -2.59, "tensor": [[-3.79, 1.03, -1.1], [0.83, -1.94, 1.12], [-1.0, 0.81, -2.04]]}, {"site": "O10", "mean": -2.37, "tensor": [[-3.72, 0.28, -1.57], [0.48, -1.12, 0.39], [-1.29, 0.54, -2.26]]}, {"site": "O11", "mean": -2.31, "tensor": [[-0.88, -0.47, 0.34], [-0.38, -3.48, 2.2], [0.22, 2.09, -2.56]]}, {"site": "O12", "mean": -2.24, "tensor": [[-3.33, -1.4, -0.04], [-1.4, -2.3, -0.43], [-0.24, -0.61, -1.09]]}], "infrared_active_frequencies_cm-1": [75, 96, 108, 112, 122, 134, 146, 150, 153, 162, 163, 182, 197, 207, 210, 226, 229, 236, 247, 254, 265, 272, 287, 289, 295, 305, 320, 323, 340, 347, 349, 357, 372, 381, 386, 402, 418, 427, 453, 464, 472, 488, 680, 703, 705, 755, 763, 790, 812, 826, 881, 915, 931, 960], "permittivity_that_each_adds": [0.79, 0.01, 0.07, 0.2, 0.16, 0.03, 0.04, 0.03, 0.05, 0.09, 0.06, 0.29, 0.23, 0.73, 0.48, 0.2, 0.08, 0.51, 0.33, 0.25, 0.08, 0.15, 0.61, 0.23, 0.18, 0.17, 0.15, 0.02, 0.02, 0.07, 0.29, 0.01, 0.04, 0.07, 0.06, 0.14, 0.03, 0.06, 0.02, 0.09, 0.1, 0.06, 0.53, 0.34, 0.34, 0.1, 0.18, 0.04, 0.07, 0.09, 0.03, 0.04, 0.17, 0.0], "other_optical_frequencies_cm-1": [89, 94, 101, 109, 119, 127, 134, 145, 156, 163, 170, 178, 189, 190, 198, 210, 225, 228, 236, 250, 264, 275, 284, 287, 304, 313, 320, 330, 339, 349, 366, 370, 380, 390, 394, 409, 423, 426, 429, 441, 453, 461, 698, 729, 750, 757, 777, 787, 808, 842, 876, 916, 955, 963], "highest_polar_longitudinal_frequency_cm-1": 1011}, "ground_state": {"method": "r²SCAN+U", "program": "dft", "energy_above_hull_meV_per_atom": 0, "magnetic_order": "antiferromagnetic"}, "notes_on_the_results": {"notes": ["Of the 9.21 that the ions add to the mean permittivity, 0.79 comes from the vibration at 75 cm⁻¹ (kinetic energy 88% Mn). The polar vibrations' mean frequency, weighted by what each adds and taken over inverse squares, is 181 cm⁻¹.", "The lowest optical vibration's kinetic energy is 88% Mn, and the highest one's 77% O and 23% V.", "Where the gap without exact exchange is narrow or closed, as it is here, HSE06's electronic permittivity can be far off.", "The structure's symmetry forbids piezoelectricity.", "For comparison, the crystal was relaxed again and calculated wholly in PBEsol, with a U of 3.5 eV on Fe, 3.9 eV on Mn and 2.4 eV on V. Its volume there is the same. Its gap on the k-mesh is then 1.39 eV. That gives a mean electronic permittivity of 5.50 and a static one of 15.4, with the lowest vibration at 76 cm⁻¹. That relaxation, and any run in PBEsol with phonons or Berry phases, count in this record's times, but not in its values."]}, "run_times": {"this_property": ["r²SCAN+U finite-difference Γ-point phonons with their ground state (74 atoms, 36 k-points, spin-polarised): 4.9 h on 16 vCPUs (Intel Xeon).", "r²SCAN+U single point with Berry-phase polarisation, 112 runs (74 atoms, 60 k-points, spin-polarised): 2.0 to 16 min each on 16 vCPUs, summing to 14 h.", "HSE06 single point (74 atoms, 12 k-points, spin-polarised): 4.4 min on 16 vCPUs (Intel Xeon).", "HSE06 DFPT permittivity and Born charges with their ground state (74 atoms, 12 k-points, further k-points of its own for the field's response, spin-polarised): 54 min on 32 vCPUs (AMD EPYC).", "PBEsol+U single point, 2 runs (74 atoms, spin-polarised): 18 s (12 k-points) and 79 s (60 k-points) on 16 vCPUs (Intel Xeon).", "PBEsol+U relaxation (74 atoms, 12 k-points, spin-polarised, 6 steps): 51 s on 16 vCPUs (Intel Xeon).", "PBEsol+U single point with band energies, 2 runs (74 atoms, 60 k-points, spin-polarised): 2.0 min (bands at 30 k-points) and 4.3 min (bands at 77 k-points) on 16 vCPUs.", "PBEsol+U DFPT Γ-point phonons, permittivity and Born charges with their ground state (74 atoms, 36 k-points, further k-points of its own for the field's response, spin-polarised): 2.7 h on 16 vCPUs (Intel Xeon).", "Together these used 382 vCPU-hours."]}}